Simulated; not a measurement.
{"material": "amorphous SiO₂/largely crystalline HfO₂ with an oxide layer of 75% La and 25% Lu", "family": "dipole layers between amorphous silica and largely crystalline hafnia", "design": {"dopant": "Lu", "codopant": "La", "share": 75}, "added_cations_1e14_per_cm2": {"La": 5.44, "Lu": 1.81}, "method": "Learned potentials made this structure. NEP89 quenched the two films, and PET-MAD relaxed them, and then, with every mass set to 25 u, melted the middle of the stack at 5000 K, held it at 3200 K for 4.5 ps, cooled it to 1400 K in 9 ps and then to 100 K, and relaxed it. r²SCAN at 500 eV (PAW, Γ point, dipole correction) then relaxed it for up to 12 steps, towards 0.12 eV/Å. Atoms tagged 0 stayed where the potentials put them, and those tagged 2 moved as one body. The undoped stacks' and crystalline oxides' values were calculated beforehand in the DFT code, with the same PAW files. A threshold shift is the vacuum step of a blank, which is the same stack with a layer of HfO₂, less this stack's.", "check_against_measurements": "This method missed its check: for six elements, differences between mean shifts were 0.32 V off, where 0.25 was allowed and predicting no change gives 0.44. That supports a large change's direction, and not its size. The other quantities are unchecked. No measured shift was compared for Lu.", "limits": "There is no silicon channel, gate metal or fixed charge, and the layer was put at the interface by hand. The potentials have no explicit long-range electrostatics. PET-MAD's energies favour large dipoles more than r²SCAN's do, so it probably exaggerates differences between layers. The slab's free faces can set its gap. The melt's height is fixed by an assumed volume for each oxide, which the added thickness mostly repeats.", "note": "This is one small glass. Its step scatters from glass to glass by 0.6 to 1.2 V, depending on the layer, so only the mean of many is a prediction. A state's shares are as the DFT code divides it among the atoms, and another division would give other shares.", "zero_of_the_shifts": "The blank only adds HfO₂ to HfO₂, which should shift nothing, yet its vacuum step lies 0.26 ± 0.05 V from that of the stack with no layer, for an unknown cause. So the zero of these shifts is unsure by about that much, and those from the blank were mostly more negative than the measured ones.", "threshold_shift_of_all_cells_V": {"mean": -0.518, "standard_error": 0.065, "cells": 128, "mean_from_the_stack_with_no_layer": -0.254}, "r2SCAN": {"vacuum_step_hafnia_less_silica_eV": -0.848, "slab_gap_eV": 3.931, "highest_filled_state_shares": {"O": 0.95, "Si": 0.0, "Hf": 0.04, "La": 0.01, "Lu": 0.0}, "lowest_empty_state_shares": {"O": 0.48, "Si": 0.03, "Hf": 0.04, "La": 0.29, "Lu": 0.16}, "threshold_shift_V": -0.737, "largest_force_left_eV_per_angstrom": 0.111, "dopants": {"La": {"effective_coordination_number": 4.88, "oxygen_bond_angstrom": 2.411, "share_of_its_oxygens_on_Si": 0.55, "share_of_its_oxygens_on_Hf": 0.41}, "Lu": {"effective_coordination_number": 4.77, "oxygen_bond_angstrom": 2.201, "share_of_its_oxygens_on_Si": 0.78, "share_of_its_oxygens_on_Hf": 0.22}}, "Si_O_Si_bridges": 41, "oxygens_on_one_Si": 14, "O_O_bonds": 0}, "structure_from_the_learned_potentials": {"cell_angstrom": [10.5, 10.5, 30.0], "elements": "O O Si O O O O Si O O O Si O O O Si O Si Si O O O O O O O Si O Si Si O O O Si O O Si O Si O Si O O O O Si O O Si O Si O O O O Si O O Si O O Si Si O O Si Si O Si Si O O O Hf O Hf O Hf Hf Hf Hf Hf O O O O O Hf O O O O O O O Hf O Hf O Hf O Hf O O Hf O Hf O Hf O O O Hf O O O O Hf O O O O O Hf O Hf Hf O O O Hf O Hf O O O O Hf O Hf O O O O O La O O O O La Lu O La O O Lu O O La O La La O", "tags": "01110110011110011111010011011001010100000110011000001100011110110000110111122212122222121112121122212221112212111122212212121121121111112222212111111111111111111111", "positions_angstrom": [[8.967, 6.445, 8.529], [7.583, 0.564, 13.664], [0.084, 2.919, 10.91], [4.816, 7.017, 9.899], [9.405, 0.626, 8.416], [8.344, 3.593, 14.025], [9.611, 4.26, 10.577], [9.169, 3.607, 6.661], [5.308, 5.463, 5.702], [0.64, 8.209, 17.14], [7.367, 8.701, 12.659], [8.199, 7.334, 12.14], [2.374, 6.793, 10.956], [7.286, 8.563, 8.293], [1.901, 3.538, 7.942], [3.462, 9.496, 12.811], [8.637, 0.062, 11.24], [2.068, 4.372, 9.322], [9.579, 0.076, 9.905], [2.979, 9.205, 9.935], [4.008, 9.13, 7.782], [3.677, 4.659, 9.486], [6.119, 5.39, 8.134], [0.86, 5.498, 9.203], [4.224, 8.301, 12.013], [6.114, 0.291, 11.388], [3.455, 10.267, 8.778], [3.232, 4.074, 13.591], [3.555, 7.798, 10.612], [6.698, 5.622, 6.583], [3.082, 10.198, 5.62], [0.046, 1.348, 10.378], [2.336, 0.606, 7.954], [7.387, 10.32, 12.242], [7.866, 4.524, 6.235], [10.306, 2.685, 12.477], [9.377, 0.523, 6.789], [7.292, 7.122, 6.227], [1.704, 3.716, 6.34], [3.676, 7.601, 5.487], [1.979, 0.696, 6.359], [1.89, 9.135, 12.989], [7.515, 5.945, 12.692], [3.804, 6.419, 7.666], [4.608, 0.813, 9.3], [1.992, 8.434, 16.235], [4.808, 2.555, 11.792], [8.884, 2.026, 6.336], [8.414, 7.812, 9.204], [9.402, 3.874, 8.246], [4.685, 5.792, 8.858], [0.396, 0.261, 6.211], [1.599, 3.426, 10.568], [7.402, 5.772, 15.244], [2.661, 4.949, 5.777], [9.754, 5.168, 9.15], [0.123, 4.007, 5.978], [0.234, 4.737, 14.2], [4.507, 3.157, 13.334], [5.919, 4.016, 13.817], [7.792, 7.296, 10.58], [7.172, 8.71, 6.659], [9.983, 3.331, 13.93], [3.549, 0.381, 11.911], [8.358, 9.813, 6.29], [4.127, 9.036, 6.166], [3.829, 6.07, 6.084], [2.122, 2.226, 5.783], [7.321, 4.898, 13.897], [4.738, 1.068, 11.042], [5.762, 9.239, 5.993], [9.607, 8.933, 9.575], [9.104, 9.766, 18.864], [7.522, 3.302, 18.884], [0.351, 4.331, 17.076], [3.86, 9.456, 22.979], [0.358, 5.575, 24.459], [2.107, 1.62, 24.082], [3.825, 8.392, 19.127], [7.355, 4.212, 22.989], [5.552, 5.788, 20.396], [2.108, 6.872, 24.087], [9.098, 5.623, 22.507], [7.36, 8.02, 24.513], [9.095, 0.372, 22.495], [0.357, 8.018, 24.509], [7.128, 1.687, 20.073], [0.357, 4.209, 22.984], [7.4, 9.745, 20.85], [3.516, 8.618, 16.934], [5.619, 4.274, 18.949], [5.61, 8.342, 22.698], [3.886, 3.823, 16.99], [2.106, 5.622, 22.503], [7.306, 7.657, 17.134], [0.43, 8.508, 19.214], [7.355, 2.767, 24.511], [7.357, 9.458, 22.979], [9.104, 3.096, 22.695], [9.089, 5.905, 20.417], [9.106, 8.342, 22.695], [0.356, 9.457, 22.98], [7.352, 0.325, 24.453], [0.236, 4.501, 20.77], [7.491, 8.456, 18.954], [0.344, 9.816, 20.826], [9.103, 1.622, 24.081], [5.606, 3.096, 22.697], [2.115, 0.715, 20.283], [5.609, 5.624, 22.505], [3.856, 4.453, 20.834], [6.092, 0.278, 16.169], [0.336, 3.389, 18.987], [9.216, 8.874, 15.094], [3.859, 0.322, 24.452], [2.109, 3.093, 22.692], [0.358, 2.766, 24.504], [9.133, 0.682, 20.297], [5.604, 0.373, 22.493], [3.858, 8.017, 24.509], [7.402, 4.472, 20.822], [2.108, 8.343, 22.695], [3.852, 9.725, 20.834], [5.609, 6.871, 24.091], [2.0, 2.16, 18.55], [3.644, 3.402, 18.974], [5.605, 1.618, 24.082], [0.338, 7.062, 20.733], [2.119, 7.311, 18.977], [0.349, 0.325, 24.452], [5.633, 0.361, 20.417], [4.377, 9.592, 14.15], [2.107, 5.979, 20.484], [9.303, 7.248, 18.795], [4.064, 1.668, 20.013], [0.402, 1.8, 20.508], [7.354, 5.576, 24.469], [9.106, 6.873, 24.091], [3.854, 2.765, 24.511], [3.858, 4.209, 22.986], [2.104, 0.37, 22.499], [2.092, 4.648, 19.008], [3.857, 5.575, 24.461], [5.156, 6.831, 18.618], [6.973, 3.288, 16.918], [1.384, 6.621, 12.954], [3.901, 7.034, 20.75], [9.736, 7.453, 12.515], [5.651, 9.533, 18.883], [2.12, 9.83, 18.906], [9.632, 6.361, 16.62], [3.991, 0.097, 15.858], [8.962, 4.727, 18.751], [1.941, 3.624, 15.697], [4.591, 1.986, 14.522], [1.931, 7.158, 15.218], [6.709, 2.013, 15.191], [7.271, 7.006, 20.357], [9.203, 2.127, 18.734], [5.59, 5.418, 16.831], [0.026, 2.163, 14.913], [0.038, 10.255, 14.073], [7.01, 8.874, 15.185], [1.852, 9.976, 15.602]]}, "structure_after_r2SCAN": {"cell_angstrom": [10.5, 10.5, 30.0], "elements": "O O Si O O O O Si O O O Si O O O Si O Si Si O O O O O O O Si O Si Si O O O Si O O Si O Si O Si O O O O Si O O Si O Si O O O O Si O O Si O O Si Si O O Si Si O Si Si O O O Hf O Hf O Hf Hf Hf Hf Hf O O O O O Hf O O O O O O O Hf O Hf O Hf O Hf O O Hf O Hf O Hf O O O Hf O O O O Hf O O O O O Hf O Hf Hf O O O Hf O Hf O O O O Hf O Hf O O O O O La O O O O La Lu O La O O Lu O O La O La La O", "tags": "01110110011110011111010011011001010100000110011000001100011110110000110111122212122222121112121122212221112212111122212212121121121111112222212111111111111111111111", "positions_angstrom": [[8.967, 6.445, 8.529], [7.59, 0.641, 13.641], [0.066, 2.92, 10.906], [4.786, 7.016, 9.909], [9.405, 0.626, 8.416], [8.233, 3.737, 13.955], [9.599, 4.266, 10.569], [9.169, 3.607, 6.661], [5.308, 5.463, 5.702], [0.512, 8.6, 17.109], [7.296, 8.781, 12.607], [8.102, 7.394, 12.1], [2.344, 6.798, 10.964], [7.286, 8.563, 8.293], [1.901, 3.538, 7.942], [3.387, 9.57, 12.776], [8.614, 0.094, 11.213], [2.064, 4.37, 9.33], [9.584, 0.078, 9.902], [2.959, 9.205, 9.918], [4.008, 9.13, 7.782], [3.675, 4.654, 9.478], [6.119, 5.39, 8.134], [0.86, 5.498, 9.203], [4.147, 8.339, 12.025], [6.092, 0.413, 11.398], [3.455, 10.267, 8.778], [3.104, 4.159, 13.558], [3.523, 7.804, 10.614], [6.698, 5.622, 6.583], [3.082, 10.198, 5.62], [0.054, 1.346, 10.38], [2.336, 0.606, 7.954], [7.363, 10.404, 12.215], [7.866, 4.524, 6.235], [10.22, 2.686, 12.463], [9.377, 0.523, 6.789], [7.292, 7.122, 6.227], [1.704, 3.716, 6.34], [3.676, 7.601, 5.487], [1.979, 0.696, 6.359], [1.806, 9.256, 12.936], [7.367, 6.029, 12.617], [3.804, 6.419, 7.666], [4.608, 0.813, 9.3], [1.863, 8.721, 16.198], [4.717, 2.643, 11.761], [8.884, 2.026, 6.336], [8.414, 7.812, 9.204], [9.402, 3.874, 8.246], [4.685, 5.792, 8.858], [0.396, 0.261, 6.211], [1.586, 3.417, 10.57], [7.266, 5.956, 15.167], [2.661, 4.949, 5.777], [9.754, 5.168, 9.15], [0.123, 4.007, 5.978], [0.166, 4.804, 14.094], [4.398, 3.272, 13.29], [5.8, 4.138, 13.773], [7.718, 7.334, 10.543], [7.172, 8.71, 6.659], [9.865, 3.422, 13.873], [3.51, 0.436, 11.864], [8.358, 9.813, 6.29], [4.127, 9.036, 6.166], [3.829, 6.07, 6.084], [2.122, 2.226, 5.783], [7.19, 5.031, 13.853], [4.699, 1.143, 11.025], [5.762, 9.239, 5.993], [9.607, 8.931, 9.584], [8.966, 10.129, 18.795], [7.398, 3.632, 18.828], [0.248, 4.623, 16.995], [3.726, 9.849, 22.913], [0.224, 5.968, 24.393], [1.973, 2.013, 24.017], [3.695, 8.724, 19.082], [7.221, 4.605, 22.923], [5.421, 6.14, 20.328], [1.974, 7.265, 24.021], [8.964, 6.015, 22.442], [7.226, 8.413, 24.448], [8.962, 0.764, 22.43], [0.224, 8.411, 24.444], [6.996, 2.037, 20.018], [0.223, 4.602, 22.919], [7.272, 10.1, 20.777], [3.376, 8.872, 16.886], [5.499, 4.608, 18.889], [5.476, 8.735, 22.632], [3.742, 4.144, 16.928], [1.972, 6.014, 22.438], [7.165, 7.91, 17.084], [0.297, 8.87, 19.17], [7.221, 3.16, 24.446], [7.223, 9.851, 22.914], [8.97, 3.489, 22.63], [8.954, 6.263, 20.344], [8.973, 8.735, 22.629], [0.222, 9.85, 22.915], [7.218, 0.718, 24.388], [0.096, 4.873, 20.709], [7.368, 8.805, 18.889], [0.213, 10.197, 20.76], [8.969, 2.014, 24.016], [5.472, 3.488, 22.632], [1.999, 1.076, 20.206], [5.475, 6.017, 22.44], [3.729, 4.82, 20.766], [6.037, 0.46, 16.094], [0.204, 3.748, 18.93], [9.125, 8.902, 15.042], [3.725, 0.715, 24.386], [1.975, 3.485, 22.627], [0.224, 3.158, 24.439], [9.007, 1.038, 20.23], [5.471, 0.765, 22.428], [3.724, 8.41, 24.444], [7.27, 4.84, 20.756], [1.974, 8.735, 22.629], [3.719, 10.098, 20.772], [5.475, 7.264, 24.026], [1.876, 2.519, 18.45], [3.516, 3.76, 18.914], [5.471, 2.011, 24.016], [0.201, 7.433, 20.683], [1.98, 7.663, 18.927], [0.215, 0.717, 24.386], [5.504, 0.706, 20.354], [4.298, 9.687, 14.122], [1.967, 6.338, 20.423], [9.174, 7.611, 18.738], [3.952, 2.018, 19.908], [0.291, 2.17, 20.431], [7.22, 5.968, 24.404], [8.972, 7.265, 24.025], [3.72, 3.157, 24.446], [3.724, 4.602, 22.92], [1.97, 0.762, 22.434], [1.955, 4.993, 18.961], [3.723, 5.967, 24.395], [4.995, 7.143, 18.55], [6.821, 3.484, 16.881], [1.3, 6.721, 12.952], [3.774, 7.403, 20.698], [9.639, 7.468, 12.469], [5.514, 9.868, 18.819], [2.003, 10.188, 18.842], [9.559, 6.736, 16.53], [3.932, 0.305, 15.779], [8.837, 5.066, 18.679], [1.792, 3.719, 15.71], [4.509, 2.106, 14.471], [1.705, 7.428, 15.215], [6.652, 2.209, 15.149], [7.13, 7.37, 20.282], [9.077, 2.468, 18.689], [5.472, 5.71, 16.777], [-0.189, 2.268, 14.916], [-0.074, 10.38, 14.044], [6.893, 9.029, 15.116], [1.772, 10.245, 15.509]]}, "run_times": ["melt and quench of 2 cells with the learned potential PET-MAD, 64 runs (164 atoms): 2,238 to 6,788 s each on 4 vCPUs (AMD EPYC, Intel Xeon).", "r²SCAN relaxation, 128 runs (164 atoms): 142 to 1,430 s each on 16 vCPUs (AMD EPYC, Intel Xeon).", "HSE06 single point, 4 runs (164 atoms): 454 to 847 s each on 16 vCPUs (AMD EPYC, Intel Xeon)."]}